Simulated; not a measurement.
{"material": "amorphous SiO₂/largely crystalline HfO₂ with an oxide layer of 50% Al and 50% Tm", "family": "dipole layers between amorphous silica and largely crystalline hafnia", "design": {"dopant": "Tm", "codopant": "Al", "share": 50}, "added_cations_1e14_per_cm2": {"Al": 3.63, "Tm": 3.63}, "method": "Learned potentials made this structure. NEP89 quenched the two films, and PET-MAD relaxed them, and then, with every mass set to 25 u, melted the middle of the stack at 5000 K, held it at 3200 K for 4.5 ps, cooled it to 1400 K in 9 ps and then to 100 K, and relaxed it. r²SCAN in our DFT code at 500 eV (PAW, Γ point, dipole correction) then relaxed it for up to 12 steps, towards 0.12 eV/Å. Atoms tagged 0 stayed where the potentials put them, and those tagged 2 moved as one body. The undoped stacks' and crystalline oxides' values were calculated beforehand in our DFT code, with the same PAW files. A threshold shift is the vacuum step of a blank, which is the same stack with a layer of HfO₂, less this stack's. The learned potential is poor for open 4f shells, so it melted Lu in place of Tm, and only the DFT relaxation tells the two apart. There Tm is trivalent, with its 4f electrons held in the core, so their levels are left out of the gap.", "check_against_measurements": "This method missed its check: for six elements, differences between mean shifts were 0.32 V off, where 0.25 was allowed and predicting no change gives 0.44. That supports a large change's direction, and not its size. The other quantities are unchecked. Measured with Al alone, in other stacks: +40 mV for each 10¹⁴/cm² (Suarez-Segovia et al., IEEE Electron Device Letters), and +0.12 V for 0.56 nm of its oxide (Zheng et al., IEEE Transactions on Electron Devices, 2022). No measured shift was compared for Tm.", "limits": "There is no silicon channel, gate metal or fixed charge, and the layer was put at the interface by hand. The potentials have no explicit long-range electrostatics. PET-MAD's energies favour large dipoles more than r²SCAN's do, so it probably exaggerates differences between layers. The slab's free faces can set its gap. The melt's height is fixed by an assumed volume for each oxide, which the added thickness mostly repeats.", "note": "This is one small glass. Its step scatters from glass to glass by 0.6 to 1.2 V, depending on the layer, so only the mean of many is a prediction. A state's shares are as our DFT code divides it among the atoms, and another division would give other shares.", "caution": "Some of these results are doubtful; see the notes after them.", "zero_of_the_shifts": "The blank only adds HfO₂ to HfO₂, which should shift nothing, yet its vacuum step lies 0.26 ± 0.05 V from that of the stack with no layer, for an unknown cause. So the zero of these shifts is unsure by about that much, and those from the blank were mostly more negative than the measured ones. This layer's mean shift is negative from the blank and positive from the stack with no layer, so the calculation doesn't show which way it moves a threshold.", "threshold_shift_of_all_cells_V": {"mean": -0.088, "standard_error": 0.086, "cells": 127, "mean_from_the_stack_with_no_layer": 0.173}, "r2SCAN": {"vacuum_step_hafnia_less_silica_eV": -1.865, "slab_gap_eV": 3.765, "highest_filled_state_shares": {"O": 0.94, "Si": 0.0, "Hf": 0.0, "Tm": 0.02, "Al": 0.03}, "lowest_empty_state_shares": {"O": 0.41, "Si": 0.0, "Hf": 0.58, "Tm": 0.0, "Al": 0.0}, "threshold_shift_V": 0.176, "largest_force_left_eV_per_angstrom": 0.04, "dopants": {"Al": {"effective_coordination_number": 3.92, "oxygen_bond_angstrom": 1.771, "share_of_its_oxygens_on_Si": 0.29, "share_of_its_oxygens_on_Hf": 0.43}, "Tm": {"effective_coordination_number": 5.19, "oxygen_bond_angstrom": 2.227, "share_of_its_oxygens_on_Si": 0.53, "share_of_its_oxygens_on_Hf": 0.35}}, "Si_O_Si_bridges": 43, "oxygens_on_one_Si": 10, "O_O_bonds": 0}, "structure_from_the_learned_potentials": {"cell_angstrom": [10.5, 10.5, 29.0], "elements": "O O O O O O O O O Si O O Si Si O Si Si Si O O O O O O O Si O O O O O Si O O O O O O O O O O Si Si Si O Si O O O Si O O O Si Si O O Si Si Si O Si O Si Si O O Si O Si Si O Hf O O O O O O O Hf Hf O O O Hf Hf O Hf O O O Hf Hf O Hf O O O Hf O O O O O O Hf O O O O Hf O O Hf O Hf Hf O O O O Hf O Hf O O O O O Hf O Hf Hf O Hf Hf O Hf O Hf O O O O O Tm O O O Al Tm O Tm O Tm Al O O Al O O Al", "tags": "10010001001010111010110111011000110111100011001000000010111011111011000022212112122111212112221111111212121121222111112212211211122222122122212211111111111111111111", "positions_angstrom": [[2.657, 2.884, 10.437], [7.977, 2.748, 7.054], [0.426, 9.484, 7.636], [3.603, 8.477, 10.188], [2.584, 2.646, 5.926], [4.185, 0.449, 6.387], [9.515, 9.741, 5.449], [1.505, 5.828, 9.99], [2.039, 4.202, 7.952], [7.746, 1.691, 8.249], [1.374, 9.003, 11.649], [6.371, 1.012, 7.792], [2.76, 1.471, 9.616], [0.568, 9.525, 6.01], [6.01, 3.623, 13.856], [5.443, 5.536, 9.822], [1.218, 5.862, 11.595], [9.56, 9.828, 8.424], [5.991, 9.768, 10.626], [1.297, 8.131, 5.512], [8.433, 6.218, 10.342], [4.355, 1.11, 9.72], [8.597, 4.931, 5.812], [8.659, 8.453, 12.099], [7.17, 1.76, 9.832], [2.377, 3.153, 12.05], [0.085, 3.268, 6.424], [7.563, 6.265, 12.877], [5.815, 7.151, 9.887], [8.351, 9.051, 7.668], [9.152, 0.88, 8.254], [5.559, 10.349, 7.045], [3.65, 3.776, 12.827], [10.286, 6.446, 12.073], [2.138, 6.81, 7.688], [1.583, 0.596, 10.312], [9.938, 9.425, 9.909], [5.708, 1.338, 12.028], [1.281, 4.356, 12.142], [9.245, 4.48, 8.396], [2.243, 1.184, 8.078], [7.773, 6.522, 7.763], [8.692, 6.809, 11.871], [2.849, 8.336, 11.615], [9.147, 3.828, 6.888], [1.614, 5.299, 5.629], [5.866, 2.622, 15.123], [8.038, 7.598, 5.426], [1.598, 0.23, 5.676], [6.657, 4.666, 9.023], [1.607, 3.85, 6.434], [4.051, 5.562, 8.946], [10.165, 6.702, 6.792], [6.602, 9.758, 5.905], [5.831, 0.98, 10.496], [1.216, 6.734, 6.353], [1.923, 1.829, 12.796], [4.946, 5.969, 13.781], [5.174, 8.643, 9.73], [2.69, 1.112, 6.509], [5.028, 4.583, 12.91], [2.489, 6.804, 12.122], [9.122, 9.752, 12.958], [3.844, 8.945, 12.725], [0.478, 10.14, 10.93], [8.066, 5.465, 8.944], [5.377, 4.919, 11.328], [10.405, 1.687, 15.599], [8.619, 6.443, 6.39], [5.19, 9.317, 8.277], [2.451, 5.576, 8.7], [8.099, 9.102, 6.056], [5.71, 3.902, 21.756], [4.24, 7.403, 23.143], [2.944, 2.156, 23.518], [4.355, 5.409, 19.058], [5.386, 9.152, 23.569], [7.004, 5.945, 19.775], [9.996, 3.769, 17.886], [8.239, 3.904, 21.566], [7.1, 2.019, 19.792], [6.826, 5.652, 22.047], [1.576, 2.156, 22.044], [1.973, 2.124, 19.914], [9.686, 5.569, 19.837], [10.183, 9.122, 16.473], [1.577, 9.154, 22.041], [0.579, 5.499, 18.322], [0.138, 2.152, 23.57], [3.264, 0.5, 19.455], [9.527, 6.657, 17.637], [2.945, 9.157, 23.516], [2.943, 5.659, 23.517], [4.24, 0.403, 23.146], [8.64, 3.751, 19.477], [4.444, 2.271, 19.149], [3.143, 3.815, 19.462], [4.732, 0.327, 17.511], [1.976, 0.342, 17.934], [5.07, 3.165, 16.457], [5.872, 9.194, 18.28], [2.99, 7.404, 21.559], [4.402, 9.251, 19.644], [5.385, 5.652, 23.569], [2.431, 1.847, 15.974], [8.194, 5.656, 23.523], [9.6, 2.146, 19.989], [6.146, 2.114, 17.887], [0.46, 3.905, 21.757], [7.107, 9.132, 19.916], [0.461, 7.405, 21.756], [0.138, 9.154, 23.569], [9.491, 7.404, 23.149], [8.908, 7.388, 14.943], [9.967, 0.688, 17.951], [6.015, 5.789, 17.97], [7.323, 0.26, 17.818], [0.66, 9.299, 18.165], [4.239, 3.902, 23.147], [8.24, 0.404, 21.564], [1.936, 9.158, 19.914], [8.196, 2.156, 23.524], [8.241, 7.403, 21.565], [0.883, 2.152, 17.303], [7.031, 3.968, 18.135], [6.827, 2.155, 22.049], [1.665, 7.399, 18.056], [9.658, 9.066, 19.485], [1.921, 5.639, 19.919], [2.99, 0.405, 21.56], [5.712, 0.405, 21.757], [9.492, 0.403, 23.147], [0.461, 0.404, 21.753], [1.575, 5.656, 22.043], [3.208, 7.428, 19.367], [5.386, 2.153, 23.573], [6.828, 9.154, 22.046], [8.616, 0.481, 19.506], [5.714, 7.403, 21.756], [9.49, 3.904, 23.15], [8.195, 9.157, 23.522], [8.534, 7.334, 19.487], [2.987, 3.905, 21.562], [0.137, 5.655, 23.571], [4.707, 7.534, 17.823], [3.055, 9.871, 15.169], [7.214, 2.055, 15.901], [1.412, 0.682, 14.372], [10.363, 9.544, 14.02], [6.826, 5.993, 15.986], [9.93, 0.316, 11.981], [0.022, 8.077, 15.048], [5.705, 10.156, 13.327], [5.054, 1.202, 14.773], [8.758, 0.433, 15.939], [1.973, 3.978, 17.844], [3.531, 7.797, 14.535], [3.792, 0.721, 16.001], [7.29, 7.682, 17.794], [7.913, 10.384, 13.836], [6.548, 6.723, 14.269], [5.823, 8.32, 14.584], [1.557, 7.337, 14.97], [8.274, 6.936, 16.436]]}, "structure_after_r2SCAN": {"cell_angstrom": [10.5, 10.5, 29.0], "elements": "O O O O O O O O O Si O O Si Si O Si Si Si O O O O O O O Si O O O O O Si O O O O O O O O O O Si Si Si O Si O O O Si O O O Si Si O O Si Si Si O Si O Si Si O O Si O Si Si O Hf O O O O O O O Hf Hf O O O Hf Hf O Hf O O O Hf Hf O Hf O O O Hf O O O O O O Hf O O O O Hf O O Hf O Hf Hf O O O O Hf O Hf O O O O O Hf O Hf Hf O Hf Hf O Hf O Hf O O O O O Tm O O O Al Tm O Tm O Tm Al O O Al O O Al", "tags": "10010001001010111010110111011000110111100011001000000010111011111011000022212112122111212112221111111212121121222111112212211211122222122122212211111111111111111111", "positions_angstrom": [[2.682, 2.858, 10.404], [7.977, 2.748, 7.054], [0.426, 9.484, 7.636], [3.614, 8.438, 10.132], [2.584, 2.646, 5.926], [4.185, 0.449, 6.387], [9.515, 9.741, 5.449], [1.512, 5.794, 9.994], [2.039, 4.202, 7.952], [7.746, 1.691, 8.249], [1.424, 8.938, 11.636], [6.371, 1.012, 7.792], [2.791, 1.439, 9.602], [0.568, 9.525, 6.01], [6.141, 3.463, 13.776], [5.443, 5.512, 9.815], [1.283, 5.798, 11.601], [9.56, 9.828, 8.424], [6.015, 9.724, 10.624], [1.297, 8.131, 5.512], [8.496, 6.2, 10.316], [4.383, 1.077, 9.717], [8.597, 4.931, 5.812], [8.725, 8.368, 12.052], [7.182, 1.743, 9.833], [2.445, 3.085, 12.023], [0.085, 3.268, 6.424], [7.636, 6.134, 12.81], [5.832, 7.124, 9.9], [8.351, 9.051, 7.668], [9.152, 0.88, 8.254], [5.559, 10.349, 7.045], [3.745, 3.628, 12.812], [10.357, 6.377, 12.083], [2.138, 6.81, 7.688], [1.648, 0.525, 10.292], [9.965, 9.391, 9.895], [5.745, 1.27, 12.028], [1.377, 4.304, 12.166], [9.245, 4.48, 8.396], [2.243, 1.184, 8.078], [7.773, 6.522, 7.763], [8.769, 6.726, 11.848], [2.9, 8.273, 11.568], [9.147, 3.828, 6.888], [1.614, 5.299, 5.629], [6.044, 2.446, 15.039], [8.038, 7.598, 5.426], [1.598, 0.23, 5.676], [6.657, 4.666, 9.023], [1.607, 3.85, 6.434], [4.051, 5.562, 8.946], [10.165, 6.702, 6.792], [6.602, 9.758, 5.905], [5.854, 0.948, 10.49], [1.216, 6.734, 6.353], [1.982, 1.74, 12.715], [5.047, 5.794, 13.763], [5.194, 8.614, 9.712], [2.69, 1.112, 6.509], [5.126, 4.422, 12.87], [2.574, 6.74, 12.09], [9.211, 9.651, 12.902], [3.918, 8.858, 12.664], [0.539, 10.08, 10.896], [8.066, 5.465, 8.944], [5.399, 4.847, 11.298], [10.642, 1.471, 15.5], [8.619, 6.443, 6.39], [5.19, 9.317, 8.277], [2.451, 5.576, 8.7], [8.099, 9.102, 6.056], [6.078, 3.664, 21.59], [4.609, 7.164, 22.977], [3.313, 1.918, 23.352], [4.688, 5.16, 18.938], [5.755, 8.914, 23.402], [7.36, 5.686, 19.626], [10.318, 3.543, 17.729], [8.608, 3.666, 21.4], [7.439, 1.784, 19.635], [7.195, 5.414, 21.88], [1.944, 1.917, 21.877], [2.301, 1.881, 19.741], [10.055, 5.356, 19.683], [10.414, 8.869, 16.393], [1.946, 8.916, 21.875], [0.906, 5.28, 18.141], [0.507, 1.914, 23.404], [3.612, 0.265, 19.287], [9.796, 6.346, 17.438], [3.314, 8.919, 23.35], [3.312, 5.42, 23.351], [4.609, 0.164, 22.98], [8.987, 3.534, 19.318], [4.77, 2.044, 19.016], [3.458, 3.582, 19.292], [5.031, 0.1, 17.4], [2.351, 0.102, 17.745], [5.352, 3.048, 16.412], [6.192, 8.95, 18.136], [3.359, 7.166, 21.392], [4.746, 9.014, 19.508], [5.754, 5.414, 23.402], [2.676, 1.66, 15.83], [8.563, 5.417, 23.356], [9.926, 1.919, 19.83], [6.462, 1.896, 17.756], [0.828, 3.667, 21.59], [7.449, 8.894, 19.755], [0.83, 7.166, 21.589], [0.507, 8.916, 23.402], [9.86, 7.166, 22.982], [9.075, 7.232, 14.793], [10.33, 0.446, 17.838], [6.322, 5.507, 17.839], [7.648, 0.027, 17.666], [1.0, 9.087, 18.007], [4.608, 3.663, 22.98], [8.609, 0.166, 21.398], [2.278, 8.93, 19.745], [8.565, 1.918, 23.357], [8.61, 7.165, 21.398], [1.17, 1.946, 17.17], [7.39, 3.73, 17.986], [7.196, 1.916, 21.882], [1.986, 7.169, 17.889], [10.002, 8.814, 19.33], [2.258, 5.408, 19.752], [3.358, 0.166, 21.394], [6.081, 0.166, 21.59], [9.861, 0.164, 22.981], [0.83, 0.166, 21.586], [1.944, 5.417, 21.876], [3.535, 7.189, 19.203], [5.755, 1.915, 23.407], [7.197, 8.915, 21.88], [8.956, 0.237, 19.347], [6.083, 7.165, 21.589], [9.859, 3.665, 22.984], [8.564, 8.918, 23.355], [8.875, 7.092, 19.312], [3.356, 3.666, 21.396], [0.506, 5.416, 23.405], [5.022, 7.285, 17.703], [3.238, 9.638, 15.123], [7.411, 1.837, 15.762], [1.625, 0.488, 14.252], [10.434, 9.432, 13.99], [7.041, 5.778, 15.848], [10.009, 0.244, 11.968], [0.175, 7.9, 14.925], [5.817, 10.012, 13.237], [5.205, 1.036, 14.73], [9.002, 0.203, 15.802], [2.294, 3.767, 17.681], [3.66, 7.583, 14.423], [3.979, 0.473, 15.957], [7.599, 7.436, 17.652], [8.005, 10.269, 13.776], [6.652, 6.56, 14.207], [5.945, 8.158, 14.502], [1.682, 7.133, 14.834], [8.524, 6.678, 16.277]]}, "notes_on_the_results": {"known_limit": "Where our DFT code holds a lanthanide's 4f shell in the core, it uses pslibrary's PAW files with an added f projector. That projector was set by agreement with VASP, so a repeat in VASP isn't wholly independent. "}, "run_times": ["melt and quench of 2 cells with the learned potential PET-MAD, 64 runs (164 atoms): 3,037 to 5,929 s each on 4 vCPUs (AMD EPYC, Intel Xeon).", "r²SCAN relaxation in our DFT code, 127 runs (164 atoms): 94 to 840 s each on 16 vCPUs (AMD EPYC, Intel Xeon).", "HSE06 single point in our DFT code, 4 runs (164 atoms): 530 to 1,198 s each on 16 vCPUs (AMD EPYC, Intel Xeon)."]}